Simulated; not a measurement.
{"what": "the O 1s, Ti 2p and N 1s XPS lines at a defect", "defect": "interstitial O", "place": "3.2 Å inside the electrode from interface 1", "stack": "amorphous HfO₂ and amorphous SiO₂ between TiN(001) electrodes with 1.7 more O per nm²", "series": ["XPS lines: Interstitial O, in a stack of amorphous HfO₂ and amorphous SiO₂ between TiN(001) electrodes with 1.7 more O per nm², by its depth"], "model": "The clean cell has 311 atoms and an area of 116 Å², with sides of 10.8 and 10.8 Å. It repeats the electrode and the oxide with no vacuum, so it's a shorted capacitor with two interfaces, whose outer planes of metal are 23.0 Å apart. The amorphous HfO₂ lies at interface 1 and reaches 12.2 Å from it, and the amorphous SiO₂ at interface 2. The electrode is 5 atomic planes of rock-salt TiN(001). It has r²SCAN's lattice. The oxide has 2 O atoms beyond its formula for each interface. So thin a glass lies partly in layers along the electrodes. The clean stack has fields of its own, which a charged defect feels: its bands fall towards the boundary between the oxides from both sides, by about 1.2 eV through the SiO₂. The learned potential PET-MAD melted the oxide and cooled it over 19 ps to its bulk's density, with springs that kept the electrode whole, the silica fully bonded and the layers from mixing. r²SCAN took the lowest of 3 such stacks, tried 56 local disturbances on it (none of the last round lowered it by over 0.06 eV), and relaxed its atoms and period. It is one model, and a real interface has many structures. A barrier comes from a straight line through the oxide's inner potentials, extended towards the metal, though in a glass they can bend. ", "method": "XPS binding energies by ΔSCF in VASP 6.6.1, with plane waves to 420 eV and PAW potentials, in the meta-GGA r²SCAN, the meta-GGA LAK and the GGA PBEsol, each self-consistent. A binding energy is the total energy with one core electron taken from one atom, less the ground state's, with the atoms held. The valence electrons relax about the hole. The hole is spherical and has no spin, and the other core electrons are frozen, so there are no multiplets, spin–orbit splittings, satellites or widths. The structures were relaxed beforehand in our DFT code's r²SCAN. The runs have the one k-point (¼, ¼, 0), 0.2 eV of Gaussian smearing and no spin. The electron goes to the Fermi level, so the cell stays neutral. The hole's periodic images are removed by this study's own model of a Gaussian charge between grounded plates, with the oxide's calculated optical permittivity. The metal's electrons screen the hole, partly on its own atom, whose gain is counted in the bands within about 1 eV of the Fermi level. Holes are made only in the metal and within about 5.5 Å of it, since in so small a cell a further one and its images can pull the oxide's conduction band down to the Fermi level. The defect has the lowest form that a search found near its site, from starts that were built by rule or proposed by learned potentials. It's named as it was built, and its bonds show what it became. Only a few of the added and near atoms have a hole. Most near ones were picked for a bond to an added atom or for the largest change of their potential in our DFT code, so they aren't typical. The Fermi level sets its charge. Its own images are removed by that model too, with the static permittivity and a charge that is fitted to the far atoms' levels. The PAW files are Hf_sv_GW, N, O, Si_GW and Ti_sv. Where mixing didn't settle, a run went on by direct minimisation, and any error from FEXCP is that first try's.", "known_errors": "Against measurements, this study's HSE06 values (r²SCAN's at metals) were off on average by 0.32 eV (28.4%) in 55 shifts of atoms at interfaces or defects (with the right sign in 50 of the 51 of 0.3 eV or more), 0.33 eV (12.1%) in 16 shifts between layers (with the right sign in 16 of the 16 of 0.3 eV or more) and 0.42 eV (42% of a typical shift of 1 eV) in 38 lines counted from another element's or from a metal's Fermi level. Our marks are 25% with nine right signs in ten for each of the first two groups, and 0.5 eV for the third. By those, the first misses. Without GeO₂'s values, whose miss led us to change Ge's PAW file, the first group was 0.29 eV (26.6%) off, and the first misses. 49 more measured values have no calculated one. A measured peak's assignment to a bonding is itself often inferred, and some were measured on another shell, as Ga's and Ge's 3d. Of the shifts in the first two groups, O's 12 were 0.50 eV (32.1%) off. As a test of the frozen core, HSE06's shifts between gas molecules were set against all-electron ΔSCF in PySCF: O 1s was, on average over 15 shifts, 0.02 eV (1%) off; Ti 2p was, in one shift, 0.29 eV (7%) too large; N 1s was, on average over 5 shifts, 0.07 eV (2%) off. The oxide's binding energies include this model's interface dipole, and are probably too high: against 18 measurements, such stacks' barriers for electrons in our DFT code's HSE06 were 0.8 eV off on average (25%) with oxidised interfaces and 1.3 eV (42%) with stoichiometric ones, mostly too low. In r²SCAN, in two stacks on Ru, a 4 × 4 mesh of k-points lowered the metal's line by 0.12 to 0.13 eV, which can be most of a metal atom's shift, and six of the oxide's by up to 0.06 eV (6% of a shift of 1 eV). In four stacks, twice the area moved eight of the oxide's lines by −0.07 to +0.12 eV. It raised most those whose hole draws part of an electron into the oxide, as happens where the barrier is low. ", "notes": ["The clean stack has fields of its own, which a charged defect feels: its bands fall towards the boundary between the oxides from both sides, by about 1.2 eV through the SiO₂. "], "conventions": "A shift is positive where the binding energy is higher, and counts from a layer's mean line in the clean stack: O 1s from that of the amorphous HfO₂ and Ti 2p and N 1s from that of the electrode. A mean line is that of the layer's regular inner atoms, with their mean initial state and the mean screening of up to three of them. In the oxide they are those 3 to 5.5 Å from the metal, which screens them more than it would a thick film, and so unevenly that this zero is uncertain by a few tenths of an eV. A shift's initial-state part is that of the core's Kohn–Sham level in the ground state, and its final-state part is the rest, which comes from how the hole is screened. Each binding energy is calculated as a difference from the same line in a gas, and put on an absolute scale by the measured O 1s at 539.9 eV in H₂O (as given in Huang, J. Chem. Theory Comput., 20, 7990, 2024), Ti 2p₃/₂ at 465.4 eV in TiCl₄ (as given in Kahk, Faraday Discuss., 236, 364, 2022) and N 1s at 405.56 eV in NH₃ (as given in Huang, J. Chem. Theory Comput., 20, 7990, 2024). A shift uses no measured value. Bader charges are our DFT code's, in r²SCAN, without the hole. Atoms keep their numbers in the clean stack. A depth counts from the plane that divides two layers, which an interface's own atoms can lie on either side of. Added atoms follow the last. A change is an atom's binding energy with the defect, less its own in the clean stack. Places in Å count from the defect's centre, with z across the layers.", "mean_lines_of_the_clean_stack": [{"line": "Ti 2p", "layer": "electrode", "inner_atoms": 13, "of_which_a_hole_counts_in_the_mean": 1, "shift_eV": "the zero", "Ti 2p₃/₂ binding energy from the Fermi level, eV": {"r²SCAN": 455.13, "LAK": 455.0, "PBEsol": 455.57}, "standard_deviation_of_their_initial_state_shifts_in_PBEsol_eV": 0.04}, {"line": "N 1s", "layer": "electrode", "inner_atoms": 13, "of_which_a_hole_counts_in_the_mean": 1, "shift_eV": "the zero", "N 1s binding energy from the Fermi level, eV": {"r²SCAN": 397.18, "LAK": 397.12, "PBEsol": 397.4}, "standard_deviation_of_their_initial_state_shifts_in_PBEsol_eV": 0.04}, {"line": "O 1s", "layer": "amorphous HfO₂", "inner_atoms": 14, "of_which_a_hole_counts_in_the_mean": 3, "shift_eV": "the zero", "O 1s binding energy from the Fermi level, eV": {"r²SCAN": 531.36, "LAK": 531.4, "PBEsol": 531.33}, "standard_deviation_of_their_initial_state_shifts_in_PBEsol_eV": 0.29, "part of the line that is screening by the other layers, in the continuum model, eV": -0.28}, {"line": "O 1s", "layer": "amorphous SiO₂", "inner_atoms": 12, "of_which_a_hole_counts_in_the_mean": 3, "shift_eV": {"r²SCAN": 1.3, "LAK": 1.36, "PBEsol": 1.25}, "O 1s binding energy from the Fermi level, eV": {"r²SCAN": 532.67, "LAK": 532.76, "PBEsol": 532.59}, "standard_deviation_of_their_initial_state_shifts_in_PBEsol_eV": 0.3, "part of the line that is screening by the other layers, in the continuum model, eV": -0.7}], "the_same_atoms_in_the_clean_stack": [{"atom": "Ti87", "place": "2.1 Å into the electrode from the electrode's outer plane at interface 1", "bonds_angstrom": {"N107": 2.09, "N55": 2.091, "N80": 2.107, "N84": 2.112, "N79": 2.121, "N83": 2.123}, "bader_charge": 1.83, "Ti 2p shift, eV": {"r²SCAN": -0.09, "LAK": -0.09, "PBEsol": -0.1}, "parts_of_PBEsol's_shift_eV": {"initial_state": -0.11, "final_state": 0.01}, "Ti 2p₃/₂ binding energy from the Fermi level, eV": {"r²SCAN": 455.04, "LAK": 454.91, "PBEsol": 455.47}}, {"atom": "N83", "place": "2.1 Å into the electrode from the electrode's outer plane at interface 1", "bonds_angstrom": {"Ti117": 2.052, "Ti86": 2.1, "Ti65": 2.112, "Ti95": 2.113, "Ti87": 2.123, "Ti94": 2.125}, "bader_charge": -1.84, "N 1s shift, eV": {"r²SCAN": 0.22, "LAK": 0.22, "PBEsol": 0.21}, "parts_of_PBEsol's_shift_eV": {"initial_state": 0.14, "final_state": 0.07}, "N 1s binding energy from the Fermi level, eV": {"r²SCAN": 397.4, "LAK": 397.34, "PBEsol": 397.61}}], "with_the_defect": [{"place": "3.2 Å into the electrode from the electrode's outer plane at interface 1", "new_bonds_angstrom": {"Ti57–O312": 1.91, "Ti65–O312": 1.89, "Ti86–O312": 1.89, "Ti87–O312": 1.89}, "atoms_with_a_hole": [{"atom": "O312", "which": "added", "place": "3.2 Å into the electrode from the electrode's outer plane at interface 1", "bonds_angstrom": {"Ti65": 1.887, "Ti87": 1.889, "Ti86": 1.89, "Ti57": 1.91}, "bader_charge": -1.15, "O 1s shift, eV": {"r²SCAN": -0.81, "LAK": -1.03, "PBEsol": -0.53}, "parts_of_PBEsol's_shift_eV": {"initial_state": 0.28, "final_state": -0.81}, "O 1s binding energy from the Fermi level, eV": {"r²SCAN": 530.55, "LAK": 530.37, "PBEsol": 530.8}}, {"atom": "Ti87", "which": "bonded to the added O", "place": "2.1 Å into the electrode from the electrode's outer plane at interface 1", "bonds_angstrom": {"O312": 1.889, "N107": 2.05, "N80": 2.079, "N84": 2.083, "N79": 2.305, "N83": 2.31, "N55": 2.336}, "bader_charge": 1.89, "Ti 2p shift, eV": {"r²SCAN": 0.19, "LAK": 0.18, "PBEsol": 0.19}, "parts_of_PBEsol's_shift_eV": {"initial_state": 0.11, "final_state": 0.08}, "Ti 2p₃/₂ binding energy from the Fermi level, eV": {"r²SCAN": 455.32, "LAK": 455.18, "PBEsol": 455.76}, "change_eV": {"r²SCAN": 0.28, "LAK": 0.27, "PBEsol": 0.28}, "parts_of_PBEsol's_change_eV": {"initial_state": 0.23, "final_state": 0.05}}, {"atom": "N83", "which": "2.2 Å from the defect's centre", "place": "1.8 Å into the electrode from the electrode's outer plane at interface 1", "bonds_angstrom": {"Ti117": 1.914, "Ti94": 2.011, "Ti95": 2.015, "Ti86": 2.283, "Ti87": 2.31, "Ti65": 2.472}, "bader_charge": -1.66, "N 1s shift, eV": {"r²SCAN": -0.5, "LAK": -0.55, "PBEsol": -0.46}, "parts_of_PBEsol's_shift_eV": {"initial_state": -0.33, "final_state": -0.13}, "N 1s binding energy from the Fermi level, eV": {"r²SCAN": 396.67, "LAK": 396.57, "PBEsol": 396.94}, "change_eV": {"r²SCAN": -0.72, "LAK": -0.77, "PBEsol": -0.67}, "parts_of_PBEsol's_change_eV": {"initial_state": -0.46, "final_state": -0.21}}], "near_atoms_angstrom": {"O312": [0.0, 0.0, 0.0], "Ti65": [-0.83, -1.3, -1.09], "Ti87": [-1.26, 0.86, 1.11], "Ti86": [1.25, -0.83, 1.15], "Ti57": [0.86, 1.3, -1.1], "N55": [-1.45, 1.01, -1.21], "N54": [1.46, -0.99, -1.23], "N79": [0.96, 1.44, 1.32], "N83": [-0.94, -1.42, 1.38], "N61": [-2.86, -1.65, -1.01], "N60": [-0.4, -3.3, -1.02], "N63": [2.89, 1.66, -1.0], "N107": [-1.24, 0.84, 3.16], "N27": [0.83, 1.25, -3.16], "N92": [3.3, -0.4, 1.08], "Ti66": [-3.33, 0.42, -0.99], "N53": [0.42, 3.33, -1.03]}, "PBEsol's initial-state changes of the near atoms' lines, with no hole, eV": {"Ti65 2p": 0.19, "Ti87 2p": 0.23, "Ti86 2p": 0.2, "Ti57 2p": 0.22, "N55 1s": -0.44, "N54 1s": -0.42, "N79 1s": -0.36, "N83 1s": -0.46, "N61 1s": 0.05, "N60 1s": 0.07, "N63 1s": 0.04, "N107 1s": -0.01, "N27 1s": 0.07, "N92 1s": 0.04, "Ti66 2p": 0.04, "N53 1s": 0.04}}], "agreement_of_the_functionals_on_the_changes": {"margin": 0.1, "all methods": {"on_each_atom's_sign": {"agree": 2, "disagree": 0}, "on_each_pair's_order": {"agree": 1, "disagree": 0}}, "LAK against r²SCAN": {"on_each_atom's_sign": {"agree": 2, "disagree": 0}, "on_each_pair's_order": {"agree": 1, "disagree": 0}, "mean_difference": -0.03, "mean_absolute_difference_as_percent_of_the_mean_size": 6.0, "mean_absolute_difference_in_changes_between_atoms_as_percent_of_their_mean_size": 4.0}, "PBEsol against r²SCAN": {"on_each_atom's_sign": {"agree": 2, "disagree": 0}, "on_each_pair's_order": {"agree": 1, "disagree": 0}, "mean_difference": 0.025, "mean_absolute_difference_as_percent_of_the_mean_size": 5.0, "mean_absolute_difference_in_changes_between_atoms_as_percent_of_their_mean_size": 5.0}}, "median minutes for one hole on 32 CPUs, with each functional starting from the last one's orbitals": {"PBEsol": 20.7, "r²SCAN": 11.9, "LAK": 12.8}, "run_times": ["single points of the ground state in VASP, in PBEsol, then r²SCAN, then LAK, 2 runs (311 to 312 atoms): 2,135 to 3,968 s each on 32 vCPUs (AMD EPYC).", "single points with a core hole in VASP, in PBEsol, then r²SCAN, then LAK, 13 runs (311 to 312 atoms): 1,908 to 6,533 s each on 32 vCPUs (AMD EPYC, Intel Xeon)."]}